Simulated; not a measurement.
{"formula": "TlAgTe2", "space_group": "I-4m2", "property": "an insulator's band gap by Slater's half-occupation idea, a semilocal stand-in for GW", "method": {"name": "the DFT-1/2 method, starting from the crystal as relaxed in r²SCAN+rVV10", "program": "VASP 6.6.1; Quantum ESPRESSO 7.5 for the free atoms' tabulated potentials", "run_in": "PBEsol-1/2", "in_general": "Ferreira, Marques and Teles's method (2008) adds to PBEsol the change in an atom's potential on losing half an electron, cut off to give the widest gap. It is self-consistent, without spin–orbit coupling. Against Tran and Blaha's measured gaps (2017), ours average 0.3 eV too wide for 32 semiconductors (at worst 1.0), and too narrow for five wide-gap oxides (0.5), seven wide-gap halides (1.0), and copper(I) oxide and halides (0.9). Quantum ESPRESSO's atomic code gives that change in the potential, and VASP the levels. Our own scripts trim the change, add it to the PAW data, choose the shells and radii, and find the band edges.", "caveats": ["Its base functional and its rule for d shells were kept here partly because the alternatives overshot measured gaps further, and this crystal may have been among those compared."]}, "caution": "Some of these results are doubtful; see the notes after them.", "values": {"band_gap_in_PBEsol-1/2_in_eV": 0, "excess_of_the_least_direct_gap_over_the_band_gap_in_PBEsol-1/2_in_eV": null}, "structure": {"cell": {"a": 3.516, "c": 18.803}, "sites": [["Tl", "2a", 0, 0, 0], ["Ag", "2c", 0, 0.5, 0.25], ["Te", "4e", 0, 0, 0.3653]], "relaxed_in": "r²SCAN+rVV10", "starting_structure": "a calculated one from the Materials Project"}, "notes_on_the_results": {"notes": ["Band gap in PBEsol-1/2, by VASP, on the structure that r²SCAN+rVV10 gave: none, so it is a metal.", "In plain PBEsol, the valence top's projection on the atoms' orbitals is 40% Tl p and 34% Te p. Half an electron was taken from each of Tl 6p and Te 5p.", "The radii were scanned on a coarser k-mesh, where plain PBEsol gives no gap, and its bands overlap by at least 2.68 eV. With Tl 6p's potential cut off at any of 9 radii from 0.45 to 2.97 Å, there is no gap. With Te 5p's potential cut off at any of 8 radii from 0.47 to 3.08 Å, there is no gap.", "With the correction, the projection is 93% Te p at the valence top, and 43% Te p and 42% Ag d at the conduction bottom.", "Band gap in r²SCAN+rVV10 itself, by our DFT code in the ground state: none, so it is a metal."], "on_the_method": {"caveats": ["This structure dates from 1964 and is doubtful: its published cell changes greatly when it is relaxed."]}}, "run_times": {"this_calculation": ["VASP, PBEsol-1/2 ground state and band-edge search, with the coarser runs that choose the correction (4 atoms, 243 k-points): 20 min on 16 vCPUs (AMD EPYC)."]}}